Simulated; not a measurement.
{"material": "amorphous Zr₄₆Y₂₂Hf₂₁Si₁₁ oxide", "family": "amorphous high-κ oxides", "design": {"base": "Zr", "second": "Hf", "second_percent": 21, "third": "Y", "third_percent": 22, "fourth": "Si", "fourth_percent": 11, "nitrogen": 0}, "nominal_atomic_percent": {"Hf": 7.27, "O": 65.4, "Si": 3.81, "Y": 7.61, "Zr": 15.92}, "method": "The learned potential PET-MAD-S 1.6 cooled 6 melts of about 101 atoms (starting temperature 3800 to 4100 K) at 83 to 91 K/ps, with its pressure corrected to DFT's, to 45% of their starting temperature, and then to 300 K in a few ps. r²SCAN+rVV10 then relaxed each glass's atoms and volume at 0 K. Springs kept the hot anions from pairing. So fast a quench leaves more disorder than a real glass has, and the composition may really crystallise or unmix. VASP then calculated the cells in r²SCAN+rVV10 at one k-point, without spin. A cell counts as relaxed if no force is over 0.15 eV/Å. A learned potential proposes how the ions follow a strain or a field, and directions in which it slides are pinned. That can leave one cell's modulus a fifth too high. The moduli are Voigt's averages, an upper bound. Neighbours are counted within 1.32 times the cation's usual distance to its three nearest anions, and their means are over the cations. The mean bond length averages each kind of bond's median. The formation energy is from the elements' crystals and molecules, whose runs had their own cutoff and k-meshes, with no correction. The electrons' responses are plain r²SCAN's. The spectrum is of independent electrons on a finer mesh, with the empty bands raised by HSE06's shift. Tauc's line is fitted where α is 30,000 to 200,000 per cm, and no gap is given where it ends well below the cells' lowest transitions. The index is at 633 nm, from ε∞ in a finite field, with that spectrum's dispersion.", "check_against_measurements": {"summary": "Against measurements on dense films and bulk glasses of oxides and oxynitrides, this method's mean error, and its root-mean-square error in a change, were: density 1% low and 5% (45 cases); Young's modulus 18% low and 21% (29 cases); index 1% high and 3% (34 cases); dielectric constant κ 3% low and 37% (76 cases); Tauc gap 13% low and 23% (31 cases, and 1 with no value). Over amorphous materials of all sorts, they were 1% high and 2% for 50 bond lengths, and 1% high and 13% for 53 coordination numbers. No formation energy or thermal conductivity was compared.", "properties": {"density": {"bar": "met", "least_change_taken_as_resolved": "12%"}, "Young's modulus": {"bar": "missed, with an error in a change of 21% (23% among films), against a bar of 11% and 64% for predicting no change", "least_change_taken_as_resolved": "26%"}, "refractive index": {"bar": "missed, with an error in a change of 4.1% among films, against a bar of 3.5% and 19% for predicting no change", "least_change_taken_as_resolved": "7%"}, "dielectric constant κ": {"bar": "missed, with an error in a change of 37% (45% among films), against a bar of 15% and 90% for predicting no change", "least_change_taken_as_resolved": "57%"}, "Tauc gap": {"bar": "missed, with an error in a change of 23%, against a bar of 9% and 39% for predicting no change", "least_change_taken_as_resolved": "26%"}, "mean bond length": {"bar": "missed, with an error in a change of 2.7% among films, against a bar of 2% and 22% for predicting no change", "least_change_taken_as_resolved": "4%"}, "mean coordination number": {"bar": "missed, with an error in a change of 13% (15% among films), against a bar of 10% and 69% for predicting no change", "least_change_taken_as_resolved": "17%"}}}, "known_limit": "In the comparison with measurements, five of nine films with much La or Zr had a calculated κ of 1.6 to 1.8 times the measured one, though two of LaLuO₃ had a third too little. So a rise in κ that comes from adding either may not be real.", "density_g_per_cm3": {"mean": 6.049, "standard_error": 0.063, "cells": 6}, "youngs_modulus_gpa": {"mean": 135.647, "standard_error": 3.93, "cells": 6}, "refractive_index": {"mean": 2.062, "standard_error": 0.009, "cells": 4}, "static_dielectric_constant": {"mean": 18.889, "standard_error": 0.112, "cells": 4}, "tauc_gap_ev": {"mean": 5.256, "standard_error": 0.081, "cells": 4}, "mean_coordination": {"mean": 6.316, "standard_error": 0.057, "cells": 6}, "mean_bond_length_angstrom": {"mean": 2.14, "standard_error": 0.005, "cells": 6}, "formation_energy_ev_per_atom": {"mean": -3.664, "standard_error": 0.004, "cells": 6}, "reuss_lower_bound_on_youngs_modulus_gpa": 120.863, "neighbours": {"Hf": {"O": {"number": 6.432, "median_distance_angstrom": 2.102}}, "O": {"Hf": {"number": 0.716, "median_distance_angstrom": 2.102}, "Si": {"number": 0.233, "median_distance_angstrom": 1.629}, "Y": {"number": 0.823, "median_distance_angstrom": 2.338}, "Zr": {"number": 1.57, "median_distance_angstrom": 2.13}}, "Si": {"O": {"number": 4.0, "median_distance_angstrom": 1.629}}, "Y": {"O": {"number": 7.065, "median_distance_angstrom": 2.338}}, "Zr": {"O": {"number": 6.458, "median_distance_angstrom": 2.13}}}, "spectrum": {"note": "Near and below the gap it includes the defect states that so fast a quench leaves.", "photon_energy_ev": [4.3, 4.8, 5.3, 5.8, 6.3, 6.8, 7.3, 7.8, 8.3], "epsilon_2": [0.0, 0.0, 0.046, 0.39, 1.248, 2.621, 3.991, 4.693, 5.029]}, "notes_on_the_results": {"remarks": ["HSE06's highest filled and lowest empty levels at Γ, which may be a defect's, lie 4.97, 5.03, 5.52, 5.18 eV apart in the cells. It puts the six levels on each side of the gap 1.14 eV further apart, on average, than r²SCAN does.", "Tauc's line is fitted to the cells' mean r²SCAN spectrum of independent electrons, raised by that much, where α is 30,000 to 200,000 cm⁻¹. α first reaches 10,000 cm⁻¹ at 5.45 eV and 100,000 cm⁻¹ at 6.10 eV.", "The cells' own indices are 2.061, 2.089, 2.049, 2.049, and those cells' mean density is 6.019 g/cm³."]}, "run_times": ["melt and quench on the learned potential PET-MAD-S 1.6 (with VASP's single points, to correct its pressure), 6 runs (99 to 101 atoms): 5,598 to 6,666 s each on 4 vCPUs (AMD EPYC).", "r²SCAN+rVV10 relaxation in VASP, 6 runs (99 to 101 atoms): 246 to 522 s each on 16 vCPUs (AMD EPYC, Intel Xeon).", "r²SCAN response to a field in VASP, 4 runs (101 atoms): 1,202 to 2,773 s each on 16 vCPUs (AMD EPYC, Intel Xeon).", "r²SCAN+rVV10 force constants in VASP, 4 runs (101 atoms): 478 to 955 s each on 16 vCPUs (AMD EPYC, Intel Xeon).", "r²SCAN+rVV10 elastic constants in VASP, 6 runs (99 to 101 atoms): 704 to 1,336 s each on 16 vCPUs (AMD EPYC, Intel Xeon).", "HSE06 levels in VASP, 4 runs (101 atoms): 219 to 287 s each on 16 vCPUs (AMD EPYC).", "r²SCAN optical spectrum in VASP, 4 runs (101 atoms): 789 to 971 s each on 16 vCPUs (AMD EPYC)."]}